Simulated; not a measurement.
{"material": "KTa₀.₅Nb₀.₅O₃/BiInO₃ on KTaO₃(001)", "family": "junctions of perovskite oxides", "design": {"substrate": "KTaO3", "face": "001", "first": "KTa0.5Nb0.5O3", "second": "BiInO3"}, "junction": "KTa₀.₅Nb₀.₅O₃/BiInO₃ on KTaO₃(001)", "structure": "perovskite", "substrate": "KTaO₃", "face": "(001)", "method": {"program": "dft", "version": "0.2.0 for most permittivities and relaxations of superlattices", "settings": "PAW at 520 eV. Each layer is relaxed in r²SCAN as a strained bulk crystal. Its band edges are those of a dielectric-dependent hybrid, which is PBE0 with its share of exact exchange set once to the inverse of the layer's electronic permittivity in r²SCAN. r²SCAN adds the shifts from a finer k-mesh and from spin–orbit coupling. The potentials at the atoms of an r²SCAN superlattice line up the two layers, whose middles are held while the interfaces relax, and the barriers are the mean of its two interfaces'."}, "check_against_measurements": {"summary": "The barrier for holes was compared with five measured junctions (Schafranek et al., 2011; Treske et al., 2015; Baniecki et al., 2017; Kim et al., 2019; Hoffmann et al., 2026), which are too few for a verdict. Two of the five are photoemission values that their authors think 0.3 and 0.4 eV too small, and two more junctions were left out since laboratories disagree. Its mean error was 0.58 eV in a value, more than the measured values' mean size of 0.34 eV, and 0.43 eV in a change between two junctions, which beats predicting no change (0.73 eV) only through one of the five. Two barriers calculated as 1.1 eV were measured as 0.16 and 0.30 eV, and one calculated as −0.54 eV as 0.15 eV. HSE06, which hadn't been chosen beforehand, did better on the same five, with 0.37 eV in a value and 0.16 eV in a change. The barrier for electrons did worse than predicting no change, with a mean error of 1.2 eV on six junctions, whose values were derived from valence offsets and gaps, or from tunnelling fits that their authors call underestimates (Kim et al., 2017 and 2019; Cho et al., 2021). Alloys and the gaps are unchecked.", "properties": {"barrier for holes": {"bar": "missed, with too few cases, an error in a change of 0.43 eV, against a bar of 0.35 and 0.73 for predicting no change, and an error in a value of 0.58 eV, against a bar of 0.17", "least_change_taken_as_resolved": "0.75 eV"}}, "failed": {"barrier for electrons": "an error in a change of 0.83 eV, against a bar of 0.13 and 0.27 for predicting no change"}}, "warnings": "An alloy is one small ordered cell, the interfaces are undoped, and the atoms don't vibrate. Whether a layer could be grown, or would relax its strain, separate or take another structure, is untested. Each bulk layer keeps a centre of inversion, so a ferroelectric is calculated unpolarised. The superlattice's free planes can polarise. In five junctions with a titanate, barring their moves in the plane changed the r²SCAN line-up by up to 0.05 eV. Relaxed in the DFT code's r²SCAN, eleven alloys' lattice constants lay from 0.1% below to 0.8% above the interpolated ones, so an alloy's strains can be out by that much. Two B cations in equal amounts are in rock-salt order, whose gap may be far from a random alloy's. The layers share an AO plane at one interface and a BO₂ plane at the other, and the barriers are the mean of the two. Those planes leave no charge even where the cations' valences differ, so any electron gas is left out.", "definitions": "The barrier for electrons is the second layer's conduction edge less the first's, and that for holes is the first's valence edge less the second's. Of the four methods, the last is the result, and the only one that the check against measurements speaks of. The substrate only sets the lattice in the plane. Strain is positive under tension, against a lattice that in an alloy is interpolated linearly between calculated ones.", "barriers_from_the_first_layer_into_the_second_eV": {"r²SCAN": {"electrons": 1.52, "holes": -0.574}, "HSE06": {"electrons": 1.482, "holes": -0.79}, "dielectric-dependent hybrid": {"electrons": 1.4, "holes": -0.795}, "that hybrid with spin–orbit coupling": {"electrons": 1.045, "holes": -0.77}}, "calculated_alignment": "staggered (type II)", "layers": [{"material": "KTa₀.₅Nb₀.₅O₃", "is_an_ordered_model_of_an_alloy": true, "strains_along_the_cell_vectors_in_the_plane_percent": [-0.07, -0.07], "principal_strains_in_the_plane_percent": [-0.07, -0.07], "strain_along_the_growth_percent": 0.03, "mean_bonds_A": {"Ta–O": 1.994, "Nb–O": 1.997}, "mean_B_O_B_angles_degrees": {"in the plane": 180.0, "across the plane": 180.0}, "electronic_permittivity_r2scan": 5.3, "share_of_exact_exchange": 0.189, "orbitals_of_the_edges_r2scan": {"valence": {"O 2p": 1.0}, "conduction": {"Ta 5d": 0.425, "Nb 4d": 0.57}}, "gap_eV": {"r²SCAN": 2.245, "HSE06": 3.162, "dielectric-dependent hybrid": 3.383, "that hybrid with spin–orbit coupling": 3.299}, "structure_before_relaxing_A": {"symbols": ["O", "O", "O", "O", "O", "O", "O", "O", "O", "O", "O", "O", "Ta", "Nb", "Nb", "Ta", "K", "K", "K", "K"], "cell": [[5.643, 0.0, 0.0], [0.0, 5.643, 0.0], [0.0, 0.0, 7.989396]], "positions": [[1.269675, 1.551825, -0.199737], [4.091175, 1.269675, 0.199737], [1.551825, 4.373325, -0.199737], [4.373325, 4.091175, 0.199737], [0.282148, 0.0, 1.997349], [2.539352, 2.8215, 1.997349], [1.269675, 1.551825, 4.194435], [4.091175, 1.269675, 3.794962], [1.551825, 4.373325, 4.194435], [4.373325, 4.091175, 3.794962], [-0.282148, 0.0, 5.992047], [3.103648, 2.8215, 5.992047], [0.0, 0.0, 0.0], [2.8215, 2.8215, 0.0], [0.0, 0.0, 3.994698], [2.8215, 2.8215, 3.994698], [2.8215, 0.0, 1.997349], [0.0, 2.8215, 1.997349], [2.8215, 0.0, 5.992047], [0.0, 2.8215, 5.992047]]}, "structure_after_relaxing_A": {"symbols": ["O", "O", "O", "O", "O", "O", "O", "O", "O", "O", "O", "O", "Ta", "Nb", "Nb", "Ta", "K", "K", "K", "K"], "cell": [[5.643, 0.0, 0.0], [0.0, 5.643, 0.0], [-0.000856, 0.0, 7.988469]], "positions": [[1.408901, 1.409728, 7.988535], [4.233569, 1.409986, -4.3e-05], [1.408575, 4.233014, 7.988512], [4.233243, 4.233272, -6.6e-05], [-0.000446, 3.1e-05, 1.995518], [2.821518, 2.821531, 1.998717], [1.411641, 1.411514, 3.994192], [4.230829, 1.411772, 3.9943], [1.411315, 4.231228, 3.994169], [4.230503, 4.231486, 3.994277], [5.64259, -3.1e-05, 5.992951], [2.820626, 2.821469, 5.989752], [-0.0, 0.0, -0.0], [2.8215, 2.8215, 0.0], [-0.000428, 0.0, 3.994235], [2.821072, 2.8215, 3.994235], [2.821165, -5.1e-05, 1.996714], [-9.3e-05, 2.821449, 1.997521], [2.820979, 5.1e-05, 5.991755], [-0.000763, 2.821551, 5.990948]]}}, {"material": "BiInO₃", "is_an_ordered_model_of_an_alloy": false, "strains_along_the_cell_vectors_in_the_plane_percent": [-2.57, -2.57], "principal_strains_in_the_plane_percent": [-2.57, -2.57], "strain_along_the_growth_percent": 3.04, "mean_bonds_A": {"In–O": 2.166}, "mean_B_O_B_angles_degrees": {"in the plane": 138.9, "across the plane": 141.3}, "electronic_permittivity_r2scan": 5.74, "share_of_exact_exchange": 0.174, "orbitals_of_the_edges_r2scan": {"valence": {"O 2p": 0.765, "In 4d": 0.007, "Bi 6s": 0.202, "Bi 6p": 0.017}, "conduction": {"O 2s": 0.161, "O 2p": 0.067, "In 5s": 0.257, "In 5p": 0.058, "Bi 6s": 0.02, "Bi 6p": 0.436}}, "gap_eV": {"r²SCAN": 3.191, "HSE06": 3.854, "dielectric-dependent hybrid": 3.988, "that hybrid with spin–orbit coupling": 3.575}, "structure_before_relaxing_A": {"symbols": ["O", "O", "O", "O", "O", "O", "O", "O", "O", "O", "O", "O", "In", "In", "In", "In", "Bi", "Bi", "Bi", "Bi"], "cell": [[5.643, 0.0, 0.0], [0.0, 5.643, 0.0], [0.0, 0.0, 8.32009]], "positions": [[1.269675, 1.551825, -0.208005], [4.091175, 1.269675, 0.208005], [1.551825, 4.373325, -0.208005], [4.373325, 4.091175, 0.208005], [0.282146, 0.0, 2.080023], [2.539354, 2.8215, 2.080023], [1.269675, 1.551825, 4.36805], [4.091175, 1.269675, 3.95204], [1.551825, 4.373325, 4.36805], [4.373325, 4.091175, 3.95204], [-0.282146, 0.0, 6.240068], [3.103646, 2.8215, 6.240068], [0.0, 0.0, 0.0], [2.8215, 2.8215, 0.0], [0.0, 0.0, 4.160045], [2.8215, 2.8215, 4.160045], [2.8215, 0.0, 2.080023], [0.0, 2.8215, 2.080023], [2.8215, 0.0, 6.240068], [0.0, 2.8215, 6.240068]]}, "structure_after_relaxing_A": {"symbols": ["O", "O", "O", "O", "O", "O", "O", "O", "O", "O", "O", "O", "In", "In", "In", "In", "Bi", "Bi", "Bi", "Bi"], "cell": [[5.643, 0.0, 0.0], [0.0, 5.643, 0.0], [0.0, 0.0, 8.43986]], "positions": [[1.008309, 1.77477, 7.925492], [3.829809, 1.04673, 0.514368], [1.813191, 4.59627, 7.925492], [4.634691, 3.86823, 0.514368], [0.713346, 0.200507, 2.109965], [2.108154, 3.022007, 2.109965], [1.008309, 1.77477, 4.734298], [3.829809, 1.04673, 3.705562], [1.813191, 4.59627, 4.734298], [4.634691, 3.86823, 3.705562], [4.929654, -0.200507, 6.329895], [3.534846, 2.620993, 6.329895], [0.0, 0.0, 0.0], [2.8215, 2.8215, 0.0], [0.0, 0.0, 4.21993], [2.8215, 2.8215, 4.21993], [2.885864, -0.221551, 2.109965], [-0.064364, 2.599949, 2.109965], [2.757136, 0.221551, 6.329895], [0.064364, 3.043051, 6.329895]]}}], "superlattice": {"thicknesses_A": {"BiInO₃": 23.2, "KTa₀.₅Nb₀.₅O₃": 26.0}, "atoms_held": [1, 3, 6, 8, 11, 14, 17, 20, 23, 26, 29, 31, 34, 36, 39, 42, 45, 48, 51, 53, 56, 59, 63, 66, 70, 73, 76, 79, 82, 85, 89, 92, 95, 98, 102, 105, 108, 111, 115, 118], "structure_before_relaxing_A": {"symbols": ["O", "O", "O", "O", "O", "O", "O", "O", "O", "O", "O", "O", "O", "O", "O", "O", "O", "O", "O", "O", "O", "O", "O", "O", "O", "O", "O", "O", "O", "O", "O", "O", "O", "In", "In", "In", "In", "In", "In", "In", "In", "In", "In", "In", "Bi", "Bi", "Bi", "Bi", "Bi", "Bi", "Bi", "Bi", "Bi", "Bi", "Bi", "O", "O", "O", "O", "O", "O", "O", "O", "O", "O", "O", "O", "O", "O", "O", "O", "O", "O", "O", "O", "O", "O", "O", "O", "O", "O", "O", "O", "O", "O", "O", "O", "O", "O", "O", "O", "O", "O", "O", "Ta", "Ta", "Ta", "Nb", "Nb", "Nb", "Nb", "Nb", "Nb", "Nb", "Ta", "Ta", "Ta", "K", "K", "K", "K", "K", "K", "K", "K", "K", "K", "K", "K", "K"], "cell": [[5.643, 0.0, 0.0], [0.0, 5.643, 0.0], [-0.002782, 0.0, 49.172139]], "positions": [[1.005527, 1.77477, 48.657771], [1.008309, 1.77477, 7.925492], [1.008309, 1.77477, 16.365352], [3.829809, 1.04673, 8.954228], [3.829809, 1.04673, 17.394088], [1.810409, 4.59627, 48.657771], [1.813191, 4.59627, 7.925492], [1.813191, 4.59627, 16.365352], [4.634691, 3.86823, 8.954228], [4.634691, 3.86823, 17.394088], [0.713346, 0.200507, 2.109965], [0.713346, 0.200507, 10.549825], [0.713346, 0.200507, 18.989685], [2.108154, 3.022007, 2.109965], [2.108154, 3.022007, 10.549825], [2.108154, 3.022007, 18.989685], [1.008309, 1.77477, 4.734298], [1.008309, 1.77477, 13.174158], [1.008309, 1.77477, 21.614018], [3.829809, 1.04673, 3.705562], [3.829809, 1.04673, 12.145422], [3.829809, 1.04673, 20.585282], [1.813191, 4.59627, 4.734298], [1.813191, 4.59627, 13.174158], [1.813191, 4.59627, 21.614018], [4.634691, 3.86823, 3.705562], [4.634691, 3.86823, 12.145422], [4.634691, 3.86823, 20.585282], [4.929654, 5.442493, 6.329895], [4.929654, 5.442493, 14.769755], [3.534846, 2.620993, 6.329895], [3.534846, 2.620993, 14.769755], [3.534846, 2.620993, 23.209615], [-0.0, -0.0, -0.0], [-0.0, -0.0, 8.43986], [-0.0, -0.0, 16.87972], [2.8215, 2.8215, 8.43986], [2.8215, 2.8215, 16.87972], [-0.0, -0.0, 4.21993], [-0.0, -0.0, 12.65979], [-0.0, -0.0, 21.09965], [2.8215, 2.8215, 4.21993], [2.8215, 2.8215, 12.65979], [2.8215, 2.8215, 21.09965], [2.885864, 5.421449, 2.109965], [2.885864, 5.421449, 10.549825], [2.885864, 5.421449, 18.989685], [5.578636, 2.599949, 2.109965], [5.578636, 2.599949, 10.549825], [5.578636, 2.599949, 18.989685], [2.757136, 0.221551, 6.329895], [2.757136, 0.221551, 14.769755], [0.064364, 3.043051, 6.329895], [0.064364, 3.043051, 14.769755], [0.064364, 3.043051, 23.209615], [1.409543, 1.409728, 25.206798], [1.408687, 1.409728, 33.195267], [1.407831, 1.409728, 41.183736], [4.233355, 1.409986, 25.206689], [4.232499, 1.409986, 33.195158], [4.231643, 1.409986, 41.183627], [4.230787, 1.409986, 49.172096], [1.409217, 4.233014, 25.206775], [1.408361, 4.233014, 33.195244], [1.407505, 4.233014, 41.183713], [4.233029, 4.233272, 25.206666], [4.232173, 4.233272, 33.195135], [4.231317, 4.233272, 41.183604], [4.230461, 4.233272, 49.172073], [-0.00066, 3.1e-05, 27.20225], [-0.001516, 3.1e-05, 35.190719], [-0.002372, 3.1e-05, 43.179188], [2.821304, 2.821531, 27.205449], [2.820448, 2.821531, 35.193918], [2.819592, 2.821531, 43.182387], [1.411427, 1.411514, 29.200924], [1.410571, 1.411514, 37.189393], [1.409715, 1.411514, 45.177862], [4.230615, 1.411772, 29.201032], [4.229759, 1.411772, 37.189501], [4.228903, 1.411772, 45.17797], [1.411101, 4.231228, 29.200901], [1.410245, 4.231228, 37.18937], [1.409389, 4.231228, 45.177839], [4.230289, 4.231486, 29.201009], [4.229433, 4.231486, 37.189478], [4.228577, 4.231486, 45.177947], [0.000232, 5.642969, 23.211214], [-0.000624, 5.642969, 31.199683], [-0.00148, 5.642969, 39.188152], [-0.002336, 5.642969, 47.176621], [2.820412, 2.821469, 31.196484], [2.819556, 2.821469, 39.184953], [2.8187, 2.821469, 47.173422], [-0.000214, -0.0, 25.206732], [-0.00107, -0.0, 33.195201], [-0.001926, -0.0, 41.18367], [2.821286, 2.8215, 25.206732], [2.82043, 2.8215, 33.195201], [2.819574, 2.8215, 41.18367], [2.8215, 2.8215, -0.0], [-0.000642, -0.0, 29.200967], [-0.001498, -0.0, 37.189436], [-0.002354, -0.0, 45.177905], [2.820858, 2.8215, 29.200967], [2.820002, 2.8215, 37.189436], [2.819146, 2.8215, 45.177905], [2.820951, 5.642949, 27.203446], [2.820095, 5.642949, 35.191915], [2.819239, 5.642949, 43.180384], [-0.000307, 2.821449, 27.204253], [-0.001163, 2.821449, 35.192722], [-0.002019, 2.821449, 43.181191], [2.821621, 5.1e-05, 23.210018], [2.820765, 5.1e-05, 31.198487], [2.819909, 5.1e-05, 39.186956], [2.819053, 5.1e-05, 47.175425], [-0.000977, 2.821551, 31.19768], [-0.001833, 2.821551, 39.186149], [5.640311, 2.821551, 47.174618]]}, "structure_after_relaxing_A": {"symbols": ["O", "O", "O", "O", "O", "O", "O", "O", "O", "O", "O", "O", "O", "O", "O", "O", "O", "O", "O", "O", "O", "O", "O", "O", "O", "O", "O", "O", "O", "O", "O", "O", "O", "In", "In", "In", "In", "In", "In", "In", "In", "In", "In", "In", "Bi", "Bi", "Bi", "Bi", "Bi", "Bi", "Bi", "Bi", "Bi", "Bi", "Bi", "O", "O", "O", "O", "O", "O", "O", "O", "O", "O", "O", "O", "O", "O", "O", "O", "O", "O", "O", "O", "O", "O", "O", "O", "O", "O", "O", "O", "O", "O", "O", "O", "O", "O", "O", "O", "O", "O", "O", "Ta", "Ta", "Ta", "Nb", "Nb", "Nb", "Nb", "Nb", "Nb", "Nb", "Ta", "Ta", "Ta", "K", "K", "K", "K", "K", "K", "K", "K", "K", "K", "K", "K", "K"], "cell": [[5.643, 0.0, 0.0], [0.0, 5.643, 0.0], [-0.002782, 0.0, 49.172139]], "positions": [[1.186483, 1.755867, 49.12666], [1.008309, 1.77477, 7.925492], [0.984882, 1.792529, 16.370435], [3.829809, 1.04673, 8.954228], [3.791927, 1.017365, 17.325982], [1.846991, 4.534206, 49.192118], [1.813191, 4.59627, 7.925492], [1.803996, 4.597027, 16.354901], [4.634691, 3.86823, 8.954228], [4.57033, 3.925412, 17.461275], [0.632569, 0.178405, 2.174116], [0.713346, 0.200507, 10.549825], [0.705988, 0.231477, 18.924224], [2.275114, 3.043498, 2.148304], [2.108154, 3.022007, 10.549825], [2.162372, 3.005943, 18.926975], [1.101075, 1.741813, 4.795949], [1.008309, 1.77477, 13.174158], [0.994013, 1.810827, 21.236743], [4.044766, 1.191904, 3.567717], [3.829809, 1.04673, 12.145422], [3.876303, 1.008411, 20.524239], [1.924029, 4.656589, 4.648877], [1.813191, 4.59627, 13.174158], [1.602443, 4.376184, 21.547288], [4.711899, 3.831036, 3.82143], [4.634691, 3.86823, 12.145422], [4.659134, 3.814433, 20.796893], [4.942827, 5.453266, 6.342725], [4.929654, 5.442493, 14.769755], [3.561107, 2.60373, 6.357478], [3.534846, 2.620993, 14.769755], [2.685344, 2.733798, 23.289075], [-0.000203, -0.042496, 0.061861], [0.0, 0.0, 8.43986], [-0.0108, -0.007423, 16.853437], [2.8215, 2.8215, 8.43986], [2.837444, 2.824129, 16.851461], [0.011988, -0.004346, 4.257112], [0.0, 0.0, 12.65979], [0.011519, 0.003216, 21.0684], [2.869464, 2.802115, 4.244952], [2.8215, 2.8215, 12.65979], [2.886735, 2.768779, 21.016588], [2.761766, 5.308054, 2.052469], [2.885864, 5.421449, 10.549825], [2.903904, 5.409058, 18.891805], [5.499992, 2.542879, 2.163603], [5.578636, 2.599949, 10.549825], [5.675119, 2.554299, 19.060082], [2.755418, 0.220599, 6.347246], [2.757136, 0.221551, 14.769755], [0.069855, 3.038088, 6.316252], [0.064364, 3.043051, 14.769755], [0.492194, 3.12305, 22.924671], [1.36886, 1.412585, 25.245718], [1.408687, 1.409728, 33.195267], [1.413749, 1.392367, 41.174846], [4.205795, 1.416973, 25.282214], [4.232499, 1.409986, 33.195158], [4.226797, 1.392443, 41.18697], [3.934502, 1.275056, 49.622727], [1.352919, 4.21534, 25.16701], [1.408361, 4.233014, 33.195244], [1.410735, 4.207439, 41.172707], [4.181539, 4.243308, 25.272025], [4.232173, 4.233272, 33.195135], [4.227863, 4.207314, 41.184119], [4.424392, 3.924382, 49.698538], [-0.009446, -0.025881, 27.235182], [-0.001516, 3.1e-05, 35.190719], [0.016971, -0.01325, 43.161095], [2.770897, 2.819012, 27.234289], [2.820448, 2.821531, 35.193918], [2.797696, 2.814261, 43.186146], [1.403428, 1.389811, 29.224152], [1.410571, 1.411514, 37.189393], [1.420084, 1.407946, 45.211856], [4.218261, 1.392908, 29.207476], [4.229759, 1.411772, 37.189501], [4.227712, 1.414527, 45.142308], [1.403248, 4.209808, 29.232241], [1.410245, 4.231228, 37.18937], [1.419853, 4.210011, 45.20722], [4.219769, 4.205616, 29.219767], [4.229433, 4.231486, 37.189478], [4.220663, 4.217176, 45.133856], [-0.128579, 5.590949, 23.286927], [-0.011258, 5.638043, 31.210966], [-0.00148, 5.642969, 39.188152], [-0.096633, 5.616319, 47.108609], [2.816652, 2.806725, 31.208649], [2.819556, 2.821469, 39.184953], [2.939736, 2.821699, 47.234109], [0.070437, 0.052275, 25.208575], [-0.00107, 0.0, 33.195201], [-0.000907, 0.08307, 41.20401], [2.941834, 2.845866, 25.273703], [2.82043, 2.8215, 33.195201], [2.81758, 2.903609, 41.151917], [2.735739, 2.785679, -0.029555], [-0.001512, 0.08595, 29.20464], [-0.001498, 0.0, 37.189436], [-0.007387, 0.089022, 45.222472], [2.818239, 2.903845, 29.233609], [2.820002, 2.8215, 37.189436], [2.826185, 2.903283, 45.116568], [2.823572, 5.666969, 27.242755], [2.820095, 5.642949, 35.191915], [2.818399, 5.684909, 43.171307], [0.025505, 2.858498, 27.236097], [-0.001163, 2.821449, 35.192722], [0.000313, 2.863428, 43.17182], [2.901933, 0.08509, 23.238591], [2.81821, 0.018097, 31.214192], [2.819909, 5.1e-05, 39.186956], [2.820525, 0.051045, 47.121702], [-0.004488, 2.84167, 31.213913], [-0.001833, 2.821551, 39.186149], [5.623621, 2.878291, 47.131288]]}}, "run_times": ["r²SCAN relaxation of a strained layer in the DFT code, 4 runs (20 atoms): 25 to 59 s each on 16 vCPUs (AMD EPYC, Intel Xeon).", "r²SCAN bands and permittivity of a strained layer in the DFT code, 2 runs (20 atoms): 81 to 155 s each on 16 vCPUs (Intel Xeon).", "r²SCAN, HSE06, dielectric-dependent hybrid and spin–orbit levels of a strained layer in the DFT code, 2 runs (20 atoms): 145 to 159 s each on 16 vCPUs (AMD EPYC, Intel Xeon).", "r²SCAN relaxation of the superlattice (120 atoms): 652 s on 16 vCPUs (Intel Xeon)."]}